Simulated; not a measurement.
{"material": "amorphous SiO₂/largely crystalline HfO₂ with an oxide layer of 50% Be and 50% P", "family": "dipole layers between amorphous silica and largely crystalline hafnia", "design": {"dopant": "Be", "codopant": "P", "share": 50}, "added_cations_1e14_per_cm2": {"Be": 3.63, "P": 3.63}, "method": "Learned potentials made this structure. NEP89 quenched the two films, and PET-MAD relaxed them, and then, with every mass set to 25 u, melted the middle of the stack at 5000 K, held it at 3200 K for 4.5 ps, cooled it to 1400 K in 9 ps and then to 100 K, and relaxed it. r²SCAN at 500 eV (PAW, Γ point, dipole correction) then relaxed it for up to 12 steps, towards 0.12 eV/Å. Atoms tagged 0 stayed where the potentials put them, and those tagged 2 moved as one body. The undoped stacks' and crystalline oxides' values were calculated beforehand in the DFT code, with the same PAW files. A threshold shift is the vacuum step of a blank, which is the same stack with a layer of HfO₂, less this stack's. In trials with P alone, no chain of bonds joined the silica to the hafnia in 3 of 16 cells. The shift of such a cell is that of two separate faces with the oxide between them, and not of a bonded gate stack.", "check_against_measurements": "This method missed its check: for six elements, differences between mean shifts were 0.32 V off, where 0.25 was allowed and predicting no change gives 0.44. That supports a large change's direction, and not its size. The other quantities are unchecked. No measured shift was compared for Be. No measured shift was compared for P.", "limits": "There is no silicon channel, gate metal or fixed charge, and the layer was put at the interface by hand. The potentials have no explicit long-range electrostatics. PET-MAD's energies favour large dipoles more than r²SCAN's do, so it probably exaggerates differences between layers. The slab's free faces can set its gap. The melt's height is fixed by an assumed volume for each oxide, which the added thickness mostly repeats.", "note": "This is one small glass. Its step scatters from glass to glass by 0.6 to 1.2 V, depending on the layer, so only the mean of many is a prediction. A state's shares are as the DFT code divides it among the atoms, and another division would give other shares.", "zero_of_the_shifts": "The blank only adds HfO₂ to HfO₂, which should shift nothing, yet its vacuum step lies 0.26 ± 0.05 V from that of the stack with no layer, for an unknown cause. So the zero of these shifts is unsure by about that much, and those from the blank were mostly more negative than the measured ones. This layer's mean shift is negative from the blank and positive from the stack with no layer, so the calculation doesn't show which way it moves a threshold.", "threshold_shift_of_all_cells_V": {"mean": -0.254, "standard_error": 0.106, "cells": 126, "mean_from_the_stack_with_no_layer": 0.026}, "r2SCAN": {"vacuum_step_hafnia_less_silica_eV": -0.582, "slab_gap_eV": 4.12, "highest_filled_state_shares": {"Si": 0.0, "O": 0.94, "Hf": 0.06, "P": 0.0, "Be": 0.0}, "lowest_empty_state_shares": {"Si": 0.01, "O": 0.42, "Hf": 0.55, "P": 0.01, "Be": 0.02}, "threshold_shift_V": -0.836, "largest_force_left_eV_per_angstrom": 0.076, "dopants": {"Be": {"effective_coordination_number": 2.92, "oxygen_bond_angstrom": 1.538, "share_of_its_oxygens_on_Si": 0.45, "share_of_its_oxygens_on_Hf": 0.45}, "P": {"effective_coordination_number": 3.96, "oxygen_bond_angstrom": 1.535, "share_of_its_oxygens_on_Si": 0.19, "share_of_its_oxygens_on_Hf": 0.69}}, "Si_O_Si_bridges": 41, "oxygens_on_one_Si": 14, "O_O_bonds": 0}, "structure_from_the_learned_potentials": {"cell_angstrom": [10.5, 10.5, 29.0], "elements": "Si O O Si Si Si Si O O Si Si O Si O O O O O O Si O O Si O O O O Si O Si O Si O O O O O O Si O O O Si O Si O Si Si O Si O Si Si O O Si O O O O O O O Si O Si O O O O O O O O O Hf Hf Hf O O O Hf O Hf O Hf O Hf Hf Hf O O O Hf O O Hf Hf O O Hf Hf O O O Hf O O Hf O O Hf O O O O O Hf Hf O O Hf O O Hf O O Hf Hf O O O O O O O O O O O Hf O O O O O P P O Be O O Be P O Be O O O O P O Be O O O", "tags": "0001100000110101011101100110010111110111010011111000110111100100101010101212122222122221221121121121212111221112112121221122122221112112112111221111111111111111111111", "positions_angstrom": [[0.76, 0.581, 5.913], [4.452, 4.374, 8.079], [8.65, 3.185, 6.802], [4.856, 4.261, 11.408], [0.24, 5.523, 9.695], [4.683, 7.5, 6.613], [5.706, 1.906, 6.006], [0.191, 9.733, 6.62], [2.17, 0.05, 5.261], [8.631, 1.666, 6.213], [6.52, 6.294, 10.496], [7.231, 10.091, 12.689], [9.533, 9.768, 7.762], [6.544, 2.545, 14.193], [4.379, 6.017, 6.0], [1.777, 5.709, 9.037], [1.183, 1.844, 6.838], [2.37, 1.333, 11.825], [7.006, 6.606, 11.972], [8.61, 9.292, 12.758], [5.341, 3.475, 5.741], [5.347, 9.726, 9.155], [8.697, 4.76, 14.47], [3.704, 10.429, 7.516], [3.813, 7.754, 7.968], [5.118, 8.485, 12.79], [0.293, 6.838, 13.433], [9.352, 4.511, 7.406], [2.787, 3.875, 6.102], [0.617, 5.313, 12.832], [4.206, 8.718, 5.622], [6.686, 1.268, 15.163], [10.204, 9.741, 9.226], [9.83, 4.438, 13.412], [0.416, 5.129, 11.244], [8.87, 8.729, 11.277], [7.197, 1.58, 5.463], [3.176, 6.926, 12.404], [3.022, 4.593, 9.049], [7.475, 6.714, 9.294], [8.646, 0.603, 7.456], [4.714, 2.756, 11.862], [1.56, 3.396, 7.05], [2.054, 3.38, 8.595], [4.46, 8.361, 9.39], [2.04, 4.85, 13.349], [9.81, 7.436, 14.567], [3.908, 1.466, 11.368], [5.173, 7.101, 10.076], [7.62, 7.162, 7.761], [9.89, 1.242, 5.22], [4.726, 0.668, 8.546], [5.689, 10.034, 13.079], [9.806, 10.258, 13.358], [8.622, 8.436, 7.758], [10.213, 8.575, 10.368], [10.244, 7.084, 9.706], [4.024, 1.444, 9.747], [9.293, 6.058, 15.397], [9.582, 4.357, 9.002], [0.354, 4.46, 6.771], [1.446, 0.156, 14.706], [4.675, 0.869, 5.286], [4.265, 4.461, 6.455], [0.894, 9.011, 11.365], [3.661, 10.243, 5.89], [3.515, 4.6, 10.568], [8.454, 5.859, 7.177], [10.399, 8.397, 15.708], [5.608, 1.663, 7.623], [6.133, 4.691, 10.522], [6.298, 7.531, 6.874], [2.548, 5.061, 19.927], [6.441, 1.496, 23.778], [10.003, 8.541, 19.99], [5.003, 1.494, 22.252], [10.076, 0.024, 15.745], [10.258, 4.99, 22.248], [6.115, 10.243, 21.965], [8.886, 4.988, 23.716], [3.589, 6.75, 21.773], [10.253, 1.494, 22.249], [1.389, 9.978, 17.137], [5.0, 8.496, 22.258], [3.587, 10.248, 21.77], [7.588, 10.243, 23.35], [8.847, 3.234, 21.765], [3.498, 6.71, 19.594], [7.591, 6.742, 23.35], [7.591, 3.239, 23.348], [4.386, 10.026, 17.717], [6.168, 4.739, 17.387], [3.63, 8.5, 23.73], [5.753, 3.988, 15.476], [10.11, 5.114, 20.186], [8.841, 6.744, 21.765], [5.79, 8.814, 18.492], [8.54, 10.182, 19.562], [1.189, 8.495, 23.777], [2.021, 7.802, 18.96], [2.338, 6.744, 23.354], [9.624, 3.232, 19.6], [6.124, 3.242, 21.957], [7.184, 5.122, 14.148], [8.148, 0.581, 15.413], [2.793, 3.146, 19.777], [0.874, 3.242, 21.957], [6.446, 4.99, 23.778], [1.292, 10.42, 12.697], [5.287, 5.14, 19.807], [6.372, 2.923, 19.108], [2.34, 3.242, 23.351], [9.541, 1.332, 20.165], [4.83, 8.243, 20.112], [0.867, 6.744, 21.964], [6.109, 2.018, 16.514], [0.865, 10.245, 21.964], [8.818, 6.67, 19.708], [2.336, 10.245, 23.354], [8.882, 8.494, 23.72], [4.24, 1.597, 20.049], [4.993, 1.462, 18.222], [3.631, 1.495, 23.726], [3.596, 3.241, 21.769], [3.011, 10.137, 16.066], [6.116, 6.745, 21.966], [1.194, 4.992, 23.777], [10.252, 8.495, 22.25], [5.007, 4.992, 22.253], [4.425, 6.976, 17.728], [3.76, 3.231, 18.046], [9.826, 6.808, 17.916], [8.837, 10.245, 21.763], [0.963, 2.769, 19.2], [9.452, 10.026, 17.77], [6.442, 8.493, 23.78], [6.683, 0.134, 18.879], [3.898, 3.753, 15.396], [1.189, 1.498, 23.779], [7.563, 8.209, 19.355], [0.448, 8.518, 18.123], [4.882, 5.115, 12.822], [3.635, 4.993, 23.722], [8.881, 1.489, 23.723], [5.581, 0.084, 14.61], [8.518, 8.094, 13.87], [6.309, 4.413, 18.88], [4.864, 7.318, 16.249], [7.736, 4.977, 19.278], [3.396, 2.956, 16.551], [3.447, 1.446, 16.509], [0.047, 2.029, 16.039], [3.347, 5.571, 13.142], [3.654, 8.317, 12.223], [8.593, 3.573, 15.581], [9.895, 5.765, 16.851], [5.087, 6.147, 15.326], [2.88, 9.284, 13.11], [10.453, 4.36, 17.017], [6.164, 8.102, 16.563], [9.667, 3.098, 16.624], [3.771, 8.238, 15.662], [6.325, 5.849, 13.072], [8.854, 2.638, 17.814], [4.829, 0.317, 11.998], [3.502, 8.757, 10.715]]}, "structure_after_r2SCAN": {"cell_angstrom": [10.5, 10.5, 29.0], "elements": "Si O O Si Si Si Si O O Si Si O Si O O O O O O Si O O Si O O O O Si O Si O Si O O O O O O Si O O O Si O Si O Si Si O Si O Si Si O O Si O O O O O O O Si O Si O O O O O O O O O Hf Hf Hf O O O Hf O Hf O Hf O Hf Hf Hf O O O Hf O O Hf Hf O O Hf Hf O O O Hf O O Hf O O Hf O O O O O Hf Hf O O Hf O O Hf O O Hf Hf O O O O O O O O O O O Hf O O O O O P P O Be O O Be P O Be O O O O P O Be O O O", "tags": "0001100000110101011101100110010111110111010011111000110111100100101010101212122222122221221121121121212111221112112121221122122221112112112111221111111111111111111111", "positions_angstrom": [[0.76, 0.581, 5.913], [4.452, 4.374, 8.079], [8.65, 3.185, 6.802], [4.857, 4.189, 11.362], [0.256, 5.507, 9.668], [4.683, 7.5, 6.613], [5.706, 1.906, 6.006], [0.191, 9.733, 6.62], [2.17, 0.05, 5.261], [8.631, 1.666, 6.213], [6.511, 6.26, 10.487], [7.179, 9.923, 12.6], [9.533, 9.768, 7.762], [6.451, 2.233, 14.171], [4.379, 6.017, 6.0], [1.799, 5.71, 9.02], [1.183, 1.844, 6.838], [2.367, 1.265, 11.88], [6.983, 6.521, 11.978], [8.576, 9.165, 12.724], [5.341, 3.475, 5.741], [5.352, 9.719, 9.145], [8.643, 4.494, 14.343], [3.704, 10.429, 7.516], [3.813, 7.754, 7.968], [5.047, 8.342, 12.689], [0.214, 6.654, 13.393], [9.352, 4.511, 7.406], [2.787, 3.875, 6.102], [0.592, 5.156, 12.786], [4.206, 8.718, 5.622], [6.594, 0.972, 15.164], [10.192, 9.732, 9.23], [9.822, 4.219, 13.315], [0.422, 5.047, 11.192], [8.866, 8.605, 11.246], [7.197, 1.58, 5.463], [3.062, 6.843, 12.291], [3.026, 4.587, 9.04], [7.47, 6.702, 9.291], [8.646, 0.603, 7.456], [4.736, 2.688, 11.837], [1.56, 3.396, 7.05], [2.054, 3.38, 8.595], [4.463, 8.352, 9.383], [2.025, 4.722, 13.293], [9.719, 7.21, 14.53], [3.894, 1.398, 11.39], [5.175, 7.088, 10.063], [7.62, 7.162, 7.761], [9.89, 1.242, 5.22], [4.726, 0.668, 8.546], [5.648, 9.865, 13.025], [9.74, 10.149, 13.313], [8.622, 8.436, 7.758], [10.216, 8.542, 10.35], [10.273, 7.064, 9.667], [4.003, 1.402, 9.758], [9.175, 5.804, 15.288], [9.582, 4.357, 9.002], [0.354, 4.46, 6.771], [1.311, -0.182, 14.741], [4.675, 0.869, 5.286], [4.265, 4.461, 6.455], [0.886, 8.975, 11.356], [3.661, 10.243, 5.89], [3.503, 4.532, 10.556], [8.454, 5.859, 7.177], [10.314, 8.084, 15.734], [5.608, 1.663, 7.623], [6.119, 4.654, 10.47], [6.298, 7.531, 6.874], [2.264, 4.608, 19.835], [6.059, 1.039, 23.728], [9.75, 8.116, 19.94], [4.621, 1.038, 22.202], [9.952, -0.259, 15.795], [9.876, 4.533, 22.198], [5.733, 9.787, 21.915], [8.504, 4.532, 23.666], [3.207, 6.293, 21.722], [9.871, 1.037, 22.199], [1.198, 9.686, 17.198], [4.618, 8.039, 22.207], [3.205, 9.791, 21.719], [7.206, 9.786, 23.3], [8.465, 2.778, 21.714], [3.237, 6.247, 19.506], [7.209, 6.285, 23.3], [7.21, 2.782, 23.298], [4.119, 9.642, 17.757], [5.92, 4.345, 17.352], [3.248, 8.043, 23.68], [5.649, 3.684, 15.409], [9.804, 4.667, 20.13], [8.459, 6.288, 21.715], [5.525, 8.411, 18.507], [8.277, 9.737, 19.522], [0.807, 8.038, 23.727], [1.786, 7.31, 18.774], [1.956, 6.288, 23.304], [9.346, 2.79, 19.56], [5.742, 2.786, 21.906], [7.13, 4.823, 14.002], [8.055, 0.305, 15.416], [2.512, 2.701, 19.681], [0.492, 2.785, 21.907], [6.065, 4.534, 23.727], [1.24, 10.351, 12.729], [4.955, 4.676, 19.735], [6.173, 2.527, 19.075], [1.958, 2.785, 23.301], [9.252, 0.893, 20.11], [4.502, 7.793, 20.07], [0.485, 6.287, 21.914], [5.992, 1.7, 16.503], [0.483, 9.788, 21.913], [8.576, 6.262, 19.646], [1.954, 9.789, 23.304], [8.5, 8.038, 23.67], [4.0, 1.184, 19.981], [4.81, 1.07, 18.169], [3.249, 1.038, 23.676], [3.214, 2.784, 21.718], [2.822, 9.734, 16.096], [5.734, 6.288, 21.916], [0.812, 4.535, 23.727], [9.87, 8.038, 22.2], [4.625, 4.535, 22.203], [4.253, 6.578, 17.656], [3.489, 2.758, 17.95], [9.554, 6.456, 17.846], [8.456, 9.788, 21.713], [0.673, 2.334, 19.118], [9.226, 9.663, 17.741], [6.06, 8.037, 23.73], [6.44, -0.271, 18.846], [3.812, 3.406, 15.324], [0.807, 1.041, 23.728], [7.282, 7.794, 19.36], [0.214, 8.154, 18.073], [4.832, 5.066, 12.754], [3.253, 4.536, 23.672], [8.499, 1.032, 23.672], [5.553, -0.231, 14.588], [8.48, 7.97, 13.848], [6.046, 4.013, 18.842], [4.728, 6.977, 16.206], [7.413, 4.648, 19.264], [3.286, 2.532, 16.418], [3.408, 1.028, 16.297], [-0.04, 1.731, 16.033], [3.29, 5.493, 13.019], [3.573, 8.231, 12.158], [8.56, 3.288, 15.429], [9.762, 5.483, 16.748], [5.055, 5.84, 15.269], [2.841, 9.195, 13.08], [10.394, 4.107, 16.867], [5.982, 7.806, 16.565], [9.589, 2.851, 16.535], [3.623, 7.864, 15.592], [6.288, 5.72, 13.054], [8.69, 2.45, 17.688], [4.806, 0.233, 11.997], [3.449, 8.713, 10.66]]}, "run_times": ["melt and quench of 2 cells with the learned potential PET-MAD, 64 runs (166 atoms): 2,256 to 5,092 s each on 4 vCPUs (AMD EPYC, Intel Xeon).", "r²SCAN relaxation, 126 runs (166 atoms): 120 to 810 s each on 16 vCPUs (AMD EPYC, Intel Xeon).", "HSE06 single point, 4 runs (166 atoms): 592 to 668 s each on 16 vCPUs (AMD EPYC, Intel Xeon)."]}